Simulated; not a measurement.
{"material": "Al₀.₅₆₂₅Ga₀.₄₃₇₅N/Al₀.₇₅Ga₀.₂₅N on AlN(0001)", "family": "junctions of wurtzite nitrides and oxides", "design": {"substrate": "AlN", "face": "0001", "first": "Al0.5625Ga0.4375N", "second": "Al0.75Ga0.25N"}, "junction": "Al₀.₅₆₂₅Ga₀.₄₃₇₅N/Al₀.₇₅Ga₀.₂₅N on AlN(0001)", "substrate": "AlN", "face": "0001", "method": "VASP. Each layer is strained to the substrate's lattice and relaxed in r²SCAN+rVV10. Its band edges are HSE06's, plus the shift that spin–orbit coupling gives the valence edge in r²SCAN. A superlattice of the two, relaxed in r²SCAN, lines them up. An alloy's conduction edge is the centre of its lowest unfolded valley.", "check_against_measurements": {"summary": "Against ten measured wurtzite junctions, all with GaN or ZnO as one side, changes in the barrier for holes were worse than predicting none. That comes from ScAlN on GaN, which missed a second-hand value (Jin et al., 2020, as quoted by Lonergan et al., 2026) by 0.79 eV. Our DFT code gives the same barrier within 0.01, and the cause is unchecked. Scandium was left out of these rules after that was seen. The other nine missed by 0.07 on average, where their measured barriers average only 0.11 and none is over 0.25, so they miss the bar too. Of four barriers for electrons, two came out at about half the measured value, and one at over twice it. Larger barriers are unchecked, and the gaps weren't scored.", "properties": {"barrier for electrons": {"bar": "missed, with only four measured junctions against the six needed, which were 0.18 eV off on barriers that average 0.33", "least_change_taken_as_resolved": "0.35 eV"}, "barrier for holes": {"bar": "missed, with an error in a change of 0.25 eV, or 0.09 without one junction with scandium, where predicting no change has 0.17 and the bar is half of that", "least_change_taken_as_resolved": "0.35 eV"}}, "failed": {"barrier for holes, counting one junction with scandium, which was then left out of the family": "an error in a change of 0.25 eV, against a bar of 0.09 and 0.17 for predicting no change"}}, "limits": "The atoms are at rest and the interfaces abrupt. Each layer is taken as coherent and uniform, whether or not it could be grown so. This method's gaps are mostly too small, by up to about 0.3 eV in cubic III–V compounds, 0.5 in cubic II–VI ones and 0.9 in ZnO, so it can close a narrow gap that is really open. On this polar face the layers' polarisation gives them fields. The barriers are the steps at the interfaces, without those. An alloy's small cell can split its top valence bands without any strain, which lifts its valence edge. The small cell also mixes the valleys, so the conduction edge can lie 0.3 eV above the cell's lowest level, and is then uncertain by about 0.1. The line-up is the mean over two cuts of the alloy's cell, of which the first is shown.", "definition": "A barrier is the step in energy that a carrier meets in passing from the first layer into the second, as the mean of the superlattice's two interfaces. For electrons it is the second layer's conduction edge less the first's, and for holes the first layer's valence edge less the second's.", "barriers_eV": {"HSE06": {"electrons": 0.275, "holes": 0.232}, "HSE06 with spin–orbit coupling": {"electrons": 0.275, "holes": 0.228}}, "alignment_as_calculated": "of type I, with both carriers in the first layer, though its smaller barrier is near enough to zero for the method's error to change the type", "fields_along_0001_in_the_superlattices_layers_MV_per_cm": [-1.4, 0.8], "first_layer": {"material": "Al0.5625Ga0.4375N", "cell": "one special quasirandom structure of 32 atoms", "unstrained_a_by_Vegards_law_A": 3.137, "mean_strain_in_plane_percent": -1.12, "strain_along_growth_axis_percent": 0.74, "mean_tensile_stress_in_plane_GPa": -5.2, "mean_bond_lengths_A": {"Al–N": 1.882, "Ga–N": 1.933}, "band_gap_eV": {"HSE06": 4.539, "HSE06 with spin–orbit coupling": 4.539}, "HSE06_valleys_above_conduction_edge_eV": {"Γ": [0.0], "U": [1.28, 1.28, 1.27], "K": [1.61], "M": [2.23, 2.23, 2.22]}, "r2SCAN_splitting_of_top_two_valence_bands_by_strain_and_the_cells_low_symmetry_eV": 0.022, "structure_before_relaxing": {"cell_A": [[6.204, 0.0, 0.0], [-3.102, 5.373, 0.0], [0.0, 0.0, 10.192]], "symbols": ["Al", "N", "Al", "N", "Ga", "N", "Al", "N", "Ga", "N", "Al", "N", "Al", "N", "Ga", "N", "Al", "N", "Ga", "N", "Al", "N", "Ga", "N", "Ga", "N", "Al", "N", "Al", "N", "Ga", "N"], "positions_A": [[-0.0, 1.791, 1.274], [-0.0, 1.791, 3.185], [1.551, 0.895, 3.822], [1.551, 0.895, 0.637], [-0.0, 1.791, 6.37], [-0.0, 1.791, 8.281], [1.551, 0.895, 8.918], [1.551, 0.895, 5.733], [-1.551, 4.477, 1.274], [-1.551, 4.477, 3.185], [-0.0, 3.582, 3.822], [-0.0, 3.582, 0.637], [-1.551, 4.477, 6.37], [-1.551, 4.477, 8.281], [-0.0, 3.582, 8.918], [-0.0, 3.582, 5.733], [3.102, 1.791, 1.274], [3.102, 1.791, 3.185], [4.653, 0.895, 3.822], [4.653, 0.895, 0.637], [3.102, 1.791, 6.37], [3.102, 1.791, 8.281], [4.653, 0.895, 8.918], [4.653, 0.895, 5.733], [1.551, 4.477, 1.274], [1.551, 4.477, 3.185], [3.102, 3.582, 3.822], [3.102, 3.582, 0.637], [1.551, 4.477, 6.37], [1.551, 4.477, 8.281], [3.102, 3.582, 8.918], [3.102, 3.582, 5.733]]}, "structure_after_relaxing": {"cell_A": [[6.204, 0.0, 0.0], [-3.102, 5.373, 0.0], [0.0, 0.0, 10.199]], "symbols": ["Al", "N", "Al", "N", "Ga", "N", "Al", "N", "Ga", "N", "Al", "N", "Al", "N", "Ga", "N", "Al", "N", "Ga", "N", "Al", "N", "Ga", "N", "Ga", "N", "Al", "N", "Al", "N", "Ga", "N"], "positions_A": [[0.009, 1.787, 1.278], [0.037, 1.81, 3.177], [1.554, 0.9, 3.82], [1.554, 0.93, 0.623], [0.01, 1.79, 6.368], [0.034, 1.77, 8.307], [1.557, 0.893, 8.92], [1.587, 0.879, 5.705], [-1.553, 4.483, 1.301], [-1.553, 4.477, 3.256], [-0.002, 3.576, 3.831], [-0.002, 3.547, 0.659], [-1.551, 4.482, 6.342], [-1.552, 4.522, 8.24], [-0.004, 3.59, 8.915], [-0.002, 3.615, 5.72], [3.093, 1.789, 1.28], [3.064, 1.814, 3.172], [4.651, 0.905, 3.825], [4.651, 0.932, 0.688], [3.094, 1.792, 6.359], [3.064, 1.77, 8.247], [4.644, 0.895, 8.926], [4.62, 0.882, 5.769], [1.553, 4.473, 1.301], [1.554, 4.436, 3.245], [3.105, 3.573, 3.841], [3.105, 3.544, 0.649], [1.552, 4.471, 6.342], [1.55, 4.479, 8.228], [3.104, 3.581, 8.904], [3.105, 3.577, 5.741]]}}, "second_layer": {"material": "Al0.75Ga0.25N", "cell": "one special quasirandom structure of 32 atoms", "unstrained_a_by_Vegards_law_A": 3.122, "mean_strain_in_plane_percent": -0.64, "strain_along_growth_axis_percent": 0.47, "mean_tensile_stress_in_plane_GPa": -2.9, "mean_bond_lengths_A": {"Al–N": 1.885, "Ga–N": 1.936}, "band_gap_eV": {"HSE06": 5.045, "HSE06 with spin–orbit coupling": 5.042}, "HSE06_valleys_above_conduction_edge_eV": {"Γ": [0.0], "U": [1.04, 1.05, 1.03], "K": [1.27], "M": [1.9, 1.92, 1.9]}, "r2SCAN_splitting_of_top_two_valence_bands_by_strain_and_the_cells_low_symmetry_eV": 0.013, "structure_before_relaxing": {"cell_A": [[6.204, 0.0, 0.0], [-3.102, 5.373, 0.0], [0.0, 0.0, 10.085]], "symbols": ["Al", "N", "Al", "N", "Al", "N", "Ga", "N", "Al", "N", "Ga", "N", "Al", "N", "Al", "N", "Al", "N", "Al", "N", "Al", "N", "Ga", "N", "Al", "N", "Al", "N", "Ga", "N", "Al", "N"], "positions_A": [[-0.0, 1.791, 1.261], [-0.0, 1.791, 3.152], [1.551, 0.895, 3.782], [1.551, 0.895, 0.63], [-0.0, 1.791, 6.303], [-0.0, 1.791, 8.194], [1.551, 0.895, 8.824], [1.551, 0.895, 5.673], [-1.551, 4.477, 1.261], [-1.551, 4.477, 3.152], [-0.0, 3.582, 3.782], [-0.0, 3.582, 0.63], [-1.551, 4.477, 6.303], [-1.551, 4.477, 8.194], [-0.0, 3.582, 8.824], [-0.0, 3.582, 5.673], [3.102, 1.791, 1.261], [3.102, 1.791, 3.152], [4.653, 0.895, 3.782], [4.653, 0.895, 0.63], [3.102, 1.791, 6.303], [3.102, 1.791, 8.194], [4.653, 0.895, 8.824], [4.653, 0.895, 5.673], [1.551, 4.477, 1.261], [1.551, 4.477, 3.152], [3.102, 3.582, 3.782], [3.102, 3.582, 0.63], [1.551, 4.477, 6.303], [1.551, 4.477, 8.194], [3.102, 3.582, 8.824], [3.102, 3.582, 5.673]]}, "structure_after_relaxing": {"cell_A": [[6.204, 0.0, 0.0], [-3.102, 5.373, 0.0], [0.0, 0.0, 10.094]], "symbols": ["Al", "N", "Al", "N", "Al", "N", "Ga", "N", "Al", "N", "Ga", "N", "Al", "N", "Al", "N", "Al", "N", "Al", "N", "Al", "N", "Ga", "N", "Al", "N", "Al", "N", "Ga", "N", "Al", "N"], "positions_A": [[0.001, 1.794, 1.264], [0.003, 1.752, 3.15], [1.551, 0.893, 3.774], [1.554, 0.898, 0.689], [0.001, 1.785, 6.287], [-0.001, 1.828, 8.176], [1.553, 0.898, 8.829], [1.551, 0.891, 5.681], [-1.554, 4.474, 1.252], [-1.586, 4.497, 3.14], [-0.002, 3.583, 3.773], [-0.003, 3.579, 0.644], [-1.557, 4.478, 6.299], [-1.554, 4.439, 8.198], [-0.007, 3.58, 8.833], [-0.033, 3.565, 5.714], [3.1, 1.797, 1.276], [3.099, 1.792, 3.172], [4.653, 0.896, 3.762], [4.65, 0.9, 0.701], [3.102, 1.793, 6.272], [3.102, 1.832, 8.163], [4.65, 0.906, 8.843], [4.654, 0.93, 5.659], [1.553, 4.471, 1.249], [1.585, 4.493, 3.144], [3.104, 3.582, 3.765], [3.105, 3.576, 0.64], [1.559, 4.478, 6.307], [1.553, 4.441, 8.259], [3.108, 3.578, 8.835], [3.137, 3.566, 5.654]]}}, "superlattice_before_relaxing": {"cell_A": [[6.204, 0.0, 0.0], [-3.102, 5.373, 0.0], [0.0, 0.0, 30.438]], "symbols": ["Al", "N", "Al", "N", "Ga", "N", "Al", "N", "Ga", "N", "Al", "N", "Al", "N", "Ga", "N", "Al", "N", "Ga", "N", "Al", "N", "Ga", "N", "Ga", "N", "Al", "N", "Al", "N", "Ga", "N", "Al", "N", "Al", "N", "Ga", "N", "Al", "N", "Al", "N", "Ga", "N", "Ga", "N", "Al", "N", "Al", "N", "Al", "N", "Al", "N", "Ga", "N", "Al", "N", "Ga", "N", "Al", "N", "Al", "N", "Al", "N", "Al", "N", "Al", "N", "Ga", "N", "Al", "N", "Al", "N", "Ga", "N", "Al", "N", "Al", "N", "Al", "N", "Al", "N", "Ga", "N", "Al", "N", "Al", "N", "Al", "N", "Al", "N"], "positions_A": [[0.009, 1.787, 1.278], [0.037, 1.81, 3.177], [1.554, 0.9, 3.82], [1.554, 0.93, 0.623], [0.01, 1.79, 6.368], [0.034, 1.77, 8.307], [1.557, 0.893, 8.92], [1.587, 0.879, 5.705], [-1.553, 4.483, 1.301], [-1.553, 4.477, 3.256], [-0.002, 3.576, 3.831], [-0.002, 3.547, 0.659], [-1.551, 4.482, 6.342], [-1.552, 4.522, 8.24], [-0.004, 3.59, 8.915], [-0.002, 3.615, 5.72], [3.093, 1.789, 1.28], [3.064, 1.814, 3.172], [4.651, 0.905, 3.825], [4.651, 0.932, 0.688], [3.094, 1.792, 6.359], [3.064, 1.77, 8.247], [4.644, 0.895, 8.926], [4.62, 0.882, 5.769], [1.553, 4.473, 1.301], [1.554, 4.436, 3.245], [3.105, 3.573, 3.841], [3.105, 3.544, 0.649], [1.552, 4.471, 6.342], [1.55, 4.479, 8.228], [3.104, 3.581, 8.904], [3.105, 3.577, 5.741], [0.009, 1.787, 11.476], [0.037, 1.81, 13.376], [1.554, 0.9, 14.019], [1.554, 0.93, 10.822], [-1.553, 4.483, 11.499], [-1.553, 4.477, 13.455], [-0.002, 3.576, 14.03], [-0.002, 3.547, 10.858], [3.093, 1.789, 11.479], [3.064, 1.814, 13.371], [4.651, 0.905, 14.024], [4.651, 0.932, 10.887], [1.553, 4.473, 11.5], [1.554, 4.436, 13.443], [3.105, 3.573, 14.04], [3.105, 3.544, 10.848], [0.001, 1.794, 16.563], [0.003, 1.752, 18.448], [1.551, 0.893, 19.072], [1.554, 0.898, 15.987], [0.001, 1.785, 21.585], [-0.001, 1.828, 23.474], [1.553, 0.898, 24.127], [1.551, 0.891, 20.979], [-1.554, 4.474, 16.55], [-1.586, 4.497, 18.438], [-0.002, 3.583, 19.071], [-0.003, 3.579, 15.942], [-1.557, 4.478, 21.597], [-1.554, 4.439, 23.496], [-0.007, 3.58, 24.131], [-0.033, 3.565, 21.012], [3.1, 1.797, 16.574], [3.099, 1.792, 18.47], [4.653, 0.896, 19.061], [4.65, 0.9, 15.999], [3.102, 1.793, 21.57], [3.102, 1.832, 23.462], [4.65, 0.906, 24.141], [4.654, 0.93, 20.957], [1.553, 4.471, 16.547], [1.585, 4.493, 18.442], [3.104, 3.582, 19.063], [3.105, 3.576, 15.938], [1.559, 4.478, 21.605], [1.553, 4.441, 23.557], [3.108, 3.578, 24.133], [3.137, 3.566, 20.953], [0.001, 1.794, 26.656], [0.003, 1.752, 28.542], [1.551, 0.893, 29.165], [1.554, 0.898, 26.081], [-1.554, 4.474, 26.643], [-1.586, 4.497, 28.531], [-0.002, 3.583, 29.164], [-0.003, 3.579, 26.036], [3.1, 1.797, 26.667], [3.099, 1.792, 28.564], [4.653, 0.896, 29.154], [4.65, 0.9, 26.092], [1.553, 4.471, 26.64], [1.585, 4.493, 28.536], [3.104, 3.582, 29.157], [3.105, 3.576, 26.032]]}, "superlattice_after_relaxing": {"cell_A": [[6.204, 0.0, 0.0], [-3.102, 5.373, 0.0], [0.0, 0.0, 30.438]], "symbols": ["Al", "N", "Al", "N", "Ga", "N", "Al", "N", "Ga", "N", "Al", "N", "Al", "N", "Ga", "N", "Al", "N", "Ga", "N", "Al", "N", "Ga", "N", "Ga", "N", "Al", "N", "Al", "N", "Ga", "N", "Al", "N", "Al", "N", "Ga", "N", "Al", "N", "Al", "N", "Ga", "N", "Ga", "N", "Al", "N", "Al", "N", "Al", "N", "Al", "N", "Ga", "N", "Al", "N", "Ga", "N", "Al", "N", "Al", "N", "Al", "N", "Al", "N", "Al", "N", "Ga", "N", "Al", "N", "Al", "N", "Ga", "N", "Al", "N", "Al", "N", "Al", "N", "Al", "N", "Ga", "N", "Al", "N", "Al", "N", "Al", "N", "Al", "N"], "positions_A": [[0.003, 1.782, 1.277], [0.034, 1.807, 3.177], [1.555, 0.9, 3.81], [1.55, 0.932, 0.633], [0.01, 1.791, 6.365], [0.034, 1.77, 8.311], [1.557, 0.893, 8.922], [1.587, 0.88, 5.702], [-1.56, 4.481, 1.294], [-1.555, 4.476, 3.253], [-0.002, 3.576, 3.822], [-0.002, 3.545, 0.676], [-1.551, 4.483, 6.338], [-1.552, 4.522, 8.242], [-0.005, 3.589, 8.918], [-0.001, 3.616, 5.717], [3.099, 1.792, 1.261], [3.067, 1.814, 3.162], [4.649, 0.903, 3.824], [4.654, 0.934, 0.641], [3.093, 1.792, 6.357], [3.063, 1.77, 8.25], [4.644, 0.895, 8.927], [4.619, 0.881, 5.772], [1.56, 4.478, 1.286], [1.556, 4.438, 3.237], [3.104, 3.572, 3.837], [3.104, 3.545, 0.611], [1.552, 4.471, 6.342], [1.55, 4.478, 8.232], [3.104, 3.581, 8.907], [3.104, 3.576, 5.741], [0.009, 1.786, 11.482], [0.038, 1.81, 13.385], [1.552, 0.902, 14.034], [1.554, 0.93, 10.829], [-1.552, 4.484, 11.508], [-1.551, 4.478, 13.473], [-0.001, 3.572, 14.047], [-0.003, 3.547, 10.866], [3.093, 1.787, 11.487], [3.064, 1.81, 13.385], [4.652, 0.904, 14.039], [4.651, 0.932, 10.895], [1.552, 4.474, 11.508], [1.551, 4.437, 13.457], [3.103, 3.572, 14.046], [3.105, 3.544, 10.859], [0.007, 1.788, 16.554], [0.006, 1.75, 18.44], [1.552, 0.892, 19.07], [1.553, 0.9, 15.93], [0.001, 1.786, 21.583], [-0.0, 1.829, 23.473], [1.553, 0.898, 24.131], [1.551, 0.891, 20.976], [-1.554, 4.48, 16.534], [-1.585, 4.501, 18.425], [-0.004, 3.582, 19.065], [0.0, 3.576, 15.946], [-1.557, 4.478, 21.597], [-1.554, 4.439, 23.498], [-0.007, 3.58, 24.135], [-0.034, 3.565, 21.008], [3.095, 1.791, 16.562], [3.098, 1.789, 18.46], [4.653, 0.896, 19.056], [4.651, 0.899, 15.991], [3.102, 1.794, 21.569], [3.102, 1.834, 23.461], [4.65, 0.906, 24.141], [4.655, 0.931, 20.953], [1.554, 4.471, 16.548], [1.585, 4.494, 18.439], [3.106, 3.581, 19.055], [3.102, 3.574, 15.939], [1.559, 4.477, 21.603], [1.553, 4.44, 23.557], [3.108, 3.578, 24.137], [3.139, 3.566, 20.946], [0.0, 1.794, 26.663], [-0.0, 1.752, 28.547], [1.551, 0.898, 29.171], [1.554, 0.899, 26.086], [-1.554, 4.475, 26.653], [-1.585, 4.498, 28.544], [-0.001, 3.582, 29.175], [-0.003, 3.58, 26.041], [3.102, 1.796, 26.674], [3.102, 1.792, 28.568], [4.653, 0.898, 29.172], [4.65, 0.901, 26.092], [1.553, 4.474, 26.648], [1.585, 4.498, 28.544], [3.102, 3.58, 29.164], [3.105, 3.577, 26.037]]}, "run_times": ["r²SCAN+rVV10 relaxation of a strained layer in VASP, 2 runs (32 atoms): 714 to 926 s each on 16 vCPUs (AMD EPYC).", "r²SCAN and HSE06 levels of a strained layer in VASP, 2 runs (32 atoms): 957 to 1,577 s each on 16 vCPUs (Intel Xeon).", "r²SCAN levels of a strained layer, without and with spin–orbit coupling, in VASP, 2 runs (32 atoms): 460 to 665 s each on 16 vCPUs (Intel Xeon).", "r²SCAN relaxation of the superlattice in VASP, 2 runs (96 atoms): 628 to 929 s each on 60 vCPUs (Intel Xeon)."]}